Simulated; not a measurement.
{"formula": "TiNb(PO4)3", "space_group": "R3c", "property": "effective masses", "method": {"name": "r²SCAN without spin–orbit coupling or phonons, as the bare bands' conductivity masses, averaged over each edge's carriers at 300 K", "program": "The DFT code and BoltzTraP2 26.3.1"}, "notes": ["A carrier's mass is the harmonic mean over directions.", "The distance to the next band is the least at one k-point, among the states within 0.1 eV of the edge.", "Coordinates of k are in the reciprocal axes of the conventional cell.", "The remaining notes are on the crystal's structure and ground state.", "In a wide-gap oxide of Ti, V, Nb, Ta, Mo or W, the gap in r²SCAN is typically 0 to 15% below the measured edge of absorption, by our tests."], "caution": "Some of these results are doubtful; see the notes after them.", "structure": {"cell": {"a": 8.625, "c": 22.028}, "sites": [["Ti", "6a", 0, 0, 0.0001], ["Nb", "6a", 0, 0, 0.2186], ["P", "18b", 0.0078, 0.2852, 0.1079], ["O", "18b", 0.0283, 0.2015, 0.7666], ["O", "18b", 0.0336, 0.1981, 0.0522], ["O", "18b", 0.1647, 0.4705, 0.8313], ["O", "18b", 0.1697, 0.4694, 0.1175]], "relaxed_in": "r²SCAN", "starting_structure": "a calculated one from the Materials Project"}, "values": {"electron_mass_mₑ": 6.1, "electron_masses_by_direction_mₑ": {"in the ab plane": 6.5, "along c": 5.5}, "electron_density_of_states_mass_mₑ": 12, "effective_density_of_conduction_states_at_300_K_per_cm3": 1e+21, "conduction_bottom_at": "near k = (0.27, 0, 0.27)", "distance_to_the_next_conduction_band_eV": 0.0, "hole_mass_mₑ": 5.2, "hole_masses_by_direction_mₑ": {"in the ab plane": 5.2, "along c": 5.2}, "hole_density_of_states_mass_mₑ": 5.6, "effective_density_of_valence_states_at_300_K_per_cm3": 3.3e+20, "valence_top_at": "Γ", "distance_to_the_next_valence_band_eV": 0.02}, "ground_state": {"method": "r²SCAN", "program": "dft", "energy_above_hull_meV_per_atom": 0, "magnetic_order": "none"}, "notes_on_the_results": {"on_the_method": {"known_error": "We have no test on bands as narrow as its electrons' and holes', whose masses depend strongly on the functional, and whose real carriers often hop as small polarons."}}, "run_times": {"this_property": ["r²SCAN single point with band energies, 6 runs (34 atoms, 25 k-points): from 12 s (bands at 19 k-points) to 2.4 min (bands at 320 k-points) on 16 vCPUs (AMD EPYC), summing to 7.4 min.", "r²SCAN single point with band energies (34 atoms, 25 k-points, bands at 1 k-point): 20 s on 4 vCPUs (AMD EPYC).", "BoltzTraP2, band interpolation and Boltzmann transport (34 atoms, 16 bands, 384 irreducible k-points): 10 s on 4 vCPUs (AMD EPYC).", "Together these used 2.0 vCPU-hours."]}}